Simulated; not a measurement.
{"material": "amorphous Hf₇₈Zr₁₇Al₅ oxynitride with 37% N", "family": "amorphous high-κ oxides", "design": {"base": "Hf", "second": "Al", "second_percent": 5, "third": "Zr", "third_percent": 17, "fourth": null, "fourth_percent": 0, "nitrogen": 37}, "nominal_atomic_percent": {"Al": 1.88, "Hf": 29.25, "N": 23.12, "O": 39.38, "Zr": 6.38}, "method": "The learned potential PET-MAD-S 1.6 cooled 6 melts of about 97 atoms (starting temperature 4400 to 4500 K) at 96 to 99 K/ps, with its pressure corrected to DFT's, to 45% of their starting temperature, and then to 300 K in a few ps. r²SCAN+rVV10 then relaxed each glass's atoms and volume at 0 K. Springs kept the hot anions from pairing. So fast a quench leaves more disorder than a real glass has, and the composition may really crystallise or unmix. VASP then calculated the cells in r²SCAN+rVV10 at one k-point, without spin. A cell counts as relaxed if no force is over 0.15 eV/Å. A learned potential proposes how the ions follow a strain or a field, and directions in which it slides are pinned. That can leave one cell's modulus a fifth too high. The moduli are Voigt's averages, an upper bound. Neighbours are counted within 1.32 times the cation's usual distance to its three nearest anions, and their means are over the cations. The mean bond length averages each kind of bond's median. The formation energy is from the elements' crystals and molecules, whose runs had their own cutoff and k-meshes, with no correction. The electrons' responses are plain r²SCAN's. The spectrum is of independent electrons on a finer mesh, with the empty bands raised by HSE06's shift. Tauc's line is fitted where α is 30,000 to 200,000 per cm, and no gap is given where it ends well below the cells' lowest transitions. The index is at 633 nm, from ε∞ in a finite field, with that spectrum's dispersion.", "check_against_measurements": {"summary": "Against measurements on dense films and bulk glasses of oxides and oxynitrides, this method's mean error, and its root-mean-square error in a change, were: density 1% low and 5% (45 cases); Young's modulus 18% low and 21% (29 cases); index 1% high and 3% (34 cases); dielectric constant κ 3% low and 37% (76 cases); Tauc gap 13% low and 23% (31 cases, and 1 with no value). Over amorphous materials of all sorts, they were 1% high and 2% for 50 bond lengths, and 1% high and 13% for 53 coordination numbers. No formation energy or thermal conductivity was compared.", "properties": {"density": {"bar": "met", "least_change_taken_as_resolved": "12%"}, "Young's modulus": {"bar": "missed, with an error in a change of 21% (23% among films), against a bar of 11% and 64% for predicting no change", "least_change_taken_as_resolved": "26%"}, "refractive index": {"bar": "missed, with an error in a change of 4.1% among films, against a bar of 3.5% and 19% for predicting no change", "least_change_taken_as_resolved": "7%"}, "dielectric constant κ": {"bar": "missed, with an error in a change of 37% (45% among films), against a bar of 15% and 90% for predicting no change", "least_change_taken_as_resolved": "57%"}, "Tauc gap": {"bar": "missed, with an error in a change of 23%, against a bar of 9% and 39% for predicting no change", "least_change_taken_as_resolved": "26%"}, "mean bond length": {"bar": "missed, with an error in a change of 2.7% among films, against a bar of 2% and 22% for predicting no change", "least_change_taken_as_resolved": "4%"}, "mean coordination number": {"bar": "missed, with an error in a change of 13% (15% among films), against a bar of 10% and 69% for predicting no change", "least_change_taken_as_resolved": "17%"}}}, "density_g_per_cm3": {"mean": 9.019, "standard_error": 0.096, "cells": 6}, "youngs_modulus_gpa": {"mean": 166.38, "standard_error": 4.661, "cells": 6}, "refractive_index": {"mean": 2.407, "standard_error": 0.013, "cells": 4}, "static_dielectric_constant": {"mean": 26.873, "standard_error": 2.877, "cells": 4}, "tauc_gap_ev": {"mean": 3.547, "standard_error": 0.079, "cells": 4}, "mean_coordination": {"mean": 6.005, "standard_error": 0.036, "cells": 6}, "mean_bond_length_angstrom": {"mean": 2.124, "standard_error": 0.003, "cells": 6}, "formation_energy_ev_per_atom": {"mean": -2.919, "standard_error": 0.005, "cells": 6}, "reuss_lower_bound_on_youngs_modulus_gpa": 144.704, "neighbours": {"Al": {"N": {"number": 1.455, "median_distance_angstrom": 1.843}, "O": {"number": 3.0, "median_distance_angstrom": 1.811}}, "Hf": {"N": {"number": 2.55, "median_distance_angstrom": 2.136}, "O": {"number": 3.503, "median_distance_angstrom": 2.123}}, "N": {"Al": {"number": 0.119, "median_distance_angstrom": 1.843}, "Hf": {"number": 3.23, "median_distance_angstrom": 2.136}, "Zr": {"number": 0.585, "median_distance_angstrom": 2.179}}, "O": {"Al": {"number": 0.143, "median_distance_angstrom": 1.811}, "Hf": {"number": 2.604, "median_distance_angstrom": 2.123}, "Zr": {"number": 0.661, "median_distance_angstrom": 2.164}}, "Zr": {"N": {"number": 2.135, "median_distance_angstrom": 2.179}, "O": {"number": 4.108, "median_distance_angstrom": 2.164}}}, "spectrum": {"note": "Near and below the gap it includes the defect states that so fast a quench leaves.", "photon_energy_ev": [2.5, 3.0, 3.5, 4.0, 4.5, 5.0, 5.5, 6.0, 6.5], "epsilon_2": [0.0, 0.0, 0.068, 0.403, 1.532, 2.985, 4.191, 5.178, 5.846]}, "notes_on_the_results": {"remarks": ["HSE06's highest filled and lowest empty levels at Γ, which may be a defect's, lie 3.31, 3.55, 3.53, 3.75 eV apart in the cells. It puts the six levels on each side of the gap 0.85 eV further apart, on average, than r²SCAN does.", "Tauc's line is fitted to the cells' mean r²SCAN spectrum of independent electrons, raised by that much, where α is 30,000 to 200,000 cm⁻¹. α first reaches 10,000 cm⁻¹ at 3.75 eV and 100,000 cm⁻¹ at 4.45 eV.", "The cells' own indices are 2.441, 2.384, 2.415, 2.388, and those cells' mean density is 9.132 g/cm³."]}, "run_times": ["melt and quench on the learned potential PET-MAD-S 1.6 (with VASP's single points, to correct its pressure), 6 runs (96 to 101 atoms): 5,784 to 6,313 s each on 4 vCPUs (AMD EPYC).", "r²SCAN+rVV10 relaxation in VASP, 6 runs (96 to 101 atoms): 322 to 979 s each on 16 vCPUs (AMD EPYC, Intel Xeon).", "r²SCAN response to a field in VASP, 4 runs (96 to 101 atoms): 1,564 to 2,293 s each on 16 vCPUs (AMD EPYC).", "r²SCAN+rVV10 force constants in VASP, 4 runs (96 to 101 atoms): 599 to 1,099 s each on 16 vCPUs (AMD EPYC).", "r²SCAN+rVV10 elastic constants in VASP, 6 runs (96 to 101 atoms): 812 to 1,261 s each on 16 vCPUs (AMD EPYC, Intel Xeon).", "HSE06 levels in VASP, 4 runs (96 to 101 atoms): 197 to 337 s each on 16 vCPUs (AMD EPYC, Intel Xeon).", "r²SCAN optical spectrum in VASP, 4 runs (96 to 101 atoms): 424 to 893 s each on 16 vCPUs (AMD EPYC, Intel Xeon)."]}